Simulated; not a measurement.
{"formula": "Zr", "space_group": "P6_3/mmc", "property": "electric field gradients and quadrupole couplings", "method": {"name": "r²SCAN", "program": "dft", "known_error": "In our tests on 74 crystals, 83 quadrupole couplings of various elements lay typically 10% from the measured ones, and within 25% four times in five, though small ones can be far off."}, "notes": ["The gradients are for atoms at rest. Vzz is the tensor's principal value of largest size. A coupling is the size of eQVzz/h, for the isotope's tabulated quadrupole moment Q (Stone, IAEA, INDC(NDS)-0833, 2021)."], "values": {"sites": {"Zr": {"Vzz_1e21_V_per_m2": 4.63, "asymmetry": 0.0, "Vzz_axis": "along c", "isotope": "91Zr", "quadrupole_coupling_size_MHz": 19.7, "highest_NQR_line_MHz": 5.91}}}, "structure": {"cell": {"a": 3.246, "c": 5.153}, "sites": [["Zr", "2c", "1/3", "2/3", 0.25]], "relaxed_in": "r²SCAN", "starting_structure": "a measured one from the Crystallography Open Database"}, "measured": ["The measured quadrupole coupling of its Zr atoms is 18.7 MHz, for ⁹¹Zr, at 4.2 K, by nuclear magnetic resonance, on a polycrystal (quoted by Vianden, in a table of electric field gradients in metals)."], "ground_state": {"method": "r²SCAN", "program": "dft", "energy_above_hull_meV_per_atom": 12, "magnetic_order": "none"}, "notes_on_the_results": {"notes": ["The remaining notes are on the crystal's structure and ground state.", "r²SCAN puts another form of this element lower, and its energy above the hull is measured from that."]}, "run_times": {"this_property": ["r²SCAN single point with electric field gradients, 2 runs (2 atoms): 5 s (10,000 k-points) and 13 s (25,432 k-points) on 4 vCPUs (AMD EPYC)."]}}